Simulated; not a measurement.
{"formula": "Ba3O2Br2", "space_group": "C2/m", "property": "effective masses", "method": {"name": "r²SCAN+rVV10 without spin–orbit coupling or phonons, as the bare bands' conductivity masses, averaged over each edge's carriers at 300 K", "program": "The DFT code and BoltzTraP2 26.3.1", "known_error": "We have no test on bands as narrow as its holes', whose masses depend strongly on the functional, and whose real carriers often hop as small polarons, while in our tests the electrons' masses of 12 semiconductors were 8% off HSE06's."}, "notes": ["A carrier's mass is the harmonic mean over directions.", "The distance to the next band is the least at one k-point, among the states within 0.1 eV of the edge.", "Values are capped at 50 mₑ. A heavier mass is only rough, and the interpolation's noise can make it far too light.", "Coordinates of k are in the reciprocal axes of the conventional cell.", "The remaining notes are on the crystal's structure and ground state.", "The gap in r²SCAN+rVV10 is typically 20 to 30% too narrow, by our tests."], "caution": "Some of these results are doubtful; see the notes after them.", "values": {"electron_mass_mₑ": 0.91, "electron_masses_by_direction_mₑ": {"along b": 0.47, "at 17° from c": 1.3, "at 17° from the normal to the bc plane": 2.6}, "electron_density_of_states_mass_mₑ": 1.3, "effective_density_of_conduction_states_at_300_K_per_cm3": 3.7e+19, "conduction_bottom_at": "zone-boundary point k = (1, 0, 0)", "distance_to_the_next_conduction_band_eV": 0.51, "hole_mass_mₑ": 5.1, "hole_masses_by_direction_mₑ": {"along b": 1.8, "along a": 43, "normal to the ab plane": "over 50"}, "hole_density_of_states_mass_mₑ": 13, "effective_density_of_valence_states_at_300_K_per_cm3": 1.2e+21, "valence_top_at": "zone-boundary point k = (0.5, 0.5, 0)", "distance_to_the_next_valence_band_eV": 0.54}, "structure": {"cell": {"a": 14.256, "b": 4.216, "c": 8.317, "beta": 124.09}, "sites": [["Ba", "2a", 0, 0, 0], ["Ba", "4i", 0.1902, 0, 0.7673], ["O", "4i", 0.1957, 0, 0.0761], ["Br", "4i", 0.4339, 0, 0.6491]], "relaxed_in": "r²SCAN+rVV10", "starting_structure": "a calculated one from the Alexandria database"}, "ground_state": {"method": "r²SCAN+rVV10", "program": "dft", "energy_above_hull_meV_per_atom": 34, "magnetic_order": "none"}, "notes_on_the_results": {"notes": ["Holes, whose edge lies at the zone-boundary point k = (0.5, 0.5, 0): 1.78 mₑ along b, 42.8 along a and 1400 normal to the ab plane, with a harmonic mean of 5.11. Their density-of-states mass, with all bands and valleys, is 12.9 mₑ. At the edge's own wavevector, the next band lies 0.69 eV lower. Among the states within 0.1 eV of the edge, that vertical distance falls to about 0.54 eV.", "HSE06 puts the conduction bottom at Γ, so the electrons' masses may differ from these."]}, "run_times": {"this_property": ["r²SCAN+rVV10 single point with band energies, 2 runs (7 atoms, 48 k-points): 11 s (bands at 1 k-point) and 18 s (bands at 72 k-points) on 4 vCPUs (Intel Xeon).", "r²SCAN+rVV10 single point with band energies, 4 runs (7 atoms, 48 k-points): from 8 s (bands at 320 k-points) to 16 s (bands at 253 k-points) on 16 vCPUs (Intel Xeon), summing to 47 s.", "BoltzTraP2, band interpolation and Boltzmann transport (7 atoms, 2 bands, 579 irreducible k-points): 7 s on 4 vCPUs (AMD EPYC).", "Together these used 15 vCPU-minutes."]}}